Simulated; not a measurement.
{"formula": "SrAg2SiS4", "space_group": "I222", "property": "point defect", "of": {"defect": "Ag vacancy"}, "method": {"name": "DD-RSH-CAM supercell at one k-point, with the atoms held where r²SCAN left them after a search in PBEsol, and corrected for its size", "program": "VASP 6.6.1, with our DFT code for the band gap and the permittivities, and pydefect 0.10.1 for the correction"}, "notes": ["Charges from +1 to −1 were calculated, in a supercell of 48 atoms whose images lie 10.2 Å apart. There, at one mean-value k-point, away from Γ, VASP relaxed seven defect structures with PBEsol, and then, with r²SCAN, the best at each charge that the defect held. A relaxation stops, often at its first step in the second functional, once it is predicted to gain under 4 meV more in the first or 8 meV in the second, and that gain is counted. One that runs out of steps may have up to 50 meV left. The size correction (after Kumagai and Oba) uses a static permittivity of 10.4 to 14.7 by axis.", "A shallow level's depth isn't the hybrid's own, since the model takes its mass and permittivity from the study in r²SCAN.", "The remaining notes are on the crystal's structure and ground state.", "r²SCAN puts Cu's and Ag's filled d levels too high, so such a compound's gap is typically 0.6 to 1.1 eV too narrow, and can close."], "caution": "Some of these results are doubtful; see the notes after them.", "values": {"host_band_gap_eV": 2.26, "stable_charges": [0, -1], "transition_levels": [{"charges": "0/-1", "above_valence_band_eV": 0.04, "below_conduction_band_eV": 2.22, "kind": "shallow acceptor"}]}, "structure": {"cell": {"a": 6.747, "b": 6.841, "c": 7.626}, "sites": [["Ag", "4i", 0, 0, 0.2966], ["Sr", "2b", 0.5, 0, 0], ["Si", "2d", 0, 0.5, 0], ["S", "8k", 0.1827, 0.3164, 0.8422]], "relaxed_in": "r²SCAN", "starting_structure": "a calculated one, made by putting other elements into a structure from the Materials Project or the Crystallography Open Database and relaxing it with the learned potential PET-OMat"}, "ground_state": {"method": "r²SCAN", "program": "our DFT code", "energy_above_hull_meV_per_atom": 0, "magnetic_order": "none"}, "notes_on_the_results": {"notes": ["VASP then ran DD-RSH-CAM on two of the defect's structures and on the perfect cell, with the atoms held. Those are the states that were stable in r²SCAN or might become so, and the hybrid hasn't tested any other charge. The valence-band top is the perfect cell's highest level, moved by r²SCAN's step from its k-point to the true top, and the gap of 2.3 eV is DD-RSH-CAM's by our DFT code. DD-RSH-CAM's share of exact exchange falls from 100% at short range to 17% at long range, which is the inverse of the crystal's electronic permittivity, and is half way between at 0.4 Å.", "As the Fermi level rises through the gap, the defect's charge goes from 0 to −1. (0/−1) is shallow: no deeper state of its hole was found, and a hydrogen-like model with a calculated band mass of 0.43 free-electron masses binds it by roughly 0.04 eV. No positive state was found to be stable in the gap.", "Counting from the valence-band top, the study from r²SCAN's energies, in HSE06's gap of 1.7 eV, has (0/−1) shallow, about 0.04 eV from the valence-band top by a hydrogen-like model.", "At a charge of −1, its 4 nearest S (at first 2.51 to 2.71 Å away) move about 0.05 Å inwards.", "In DD-RSH-CAM some of the charge is in a band at a charge of 0, so that state is left out.", "These further numbers aren't settled. A state at a charge of 0 isn't counted, since some of the charge is in a band. If it is counted, then by DD-RSH-CAM's own states, at 0 and −1, (0/−1) lies 0.00 eV above the valence-band top. The energy of so spread a hole depends on the cell. At its one k-point, the perfect crystal's highest filled level lies 0.37 eV below the valence-band top, and the hole gains up to 0.31 eV by exchange with itself."], "on_the_method": {"known_error": "This sort of defect wasn't checked systematically, but donors' levels deeper than 0.1 eV were 0.4 eV from measured ones on average, and anion vacancies' 0.2 eV."}}, "run_times": {"this_property": ["Our DFT code, r²SCAN DFPT permittivity and Born charges with their ground state (8 atoms, 96 k-points, further k-points of its own for the field's response): 23 s on 16 vCPUs (AMD EPYC).", "Our DFT code, RPA@r²SCAN dielectric matrix at one q-point with its ground state (8 atoms, 4 k-points, 734 empty bands, 150 eV screening cutoff): 13 s on 16 vCPUs (AMD EPYC).", "Our DFT code, DD-RSH-CAM single point (8 atoms, 96 k-points): 13 min on 16 vCPUs (AMD EPYC).", "Our DFT code, r²SCAN single point (8 atoms, 4×4×4 k-mesh): 5 s on 4 vCPUs (AMD EPYC).", "Our DFT code, HSE06 single point (8 atoms, 96 k-points): 4.3 min on 16 vCPUs (AMD EPYC).", "Our DFT code, r²SCAN single point with band energies (8 atoms, 108 k-points, bands at 4 k-points): 11 s on 4 vCPUs (AMD EPYC).", "Our DFT code, r²SCAN DFPT Γ-point phonons, permittivity and Born charges with their ground state (8 atoms, 96 k-points, further k-points of its own for the field's response): 96 s on 4 vCPUs (Intel Xeon Platinum 8488C).", "pydefect, finite-size charge corrections, 7 runs: 2 s each on 4 vCPUs (AMD EPYC), summing to 14 s.", "Its runs, timed or not, include those on the perfect crystal, and the semilocal search for the defect's structures."]}}